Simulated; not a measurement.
{"formula": "Cs2SnSb2S6", "space_group": "P-3", "property": "Bader charges", "method": {"name": "r²SCAN+rVV10, with Bader's analysis of the density", "program": "our DFT code", "known_error": "In our tests on over 100 crystals, our DFT code's and VASP's mean charges of an element differed by 0.01 e in the median, and by about 0.3 e at most, in perchlorates, where our DFT code's match a calculation with all the electrons."}, "notes": ["A Bader charge is not an oxidation state: in a salt it's usually smaller, and in an alloy it also counts how the atoms share the space.", "Our own script averages the atoms' charges, and gives any maximum of the density on a bond between two like atoms of a non-metal or metalloid to those atoms.", "The values leave out spin–orbit coupling.", "The remaining notes are on the crystal's structure and ground state.", "The gap in r²SCAN+rVV10 is typically 20 to 30% too narrow, by our tests."], "values": {"mean_charges_e": {"Cs": 0.82, "Sn": 1.7, "Sb": 1.16, "S": -0.94}, "mean_basin_volumes_Å3": {"Cs": 37.4, "Sn": 14.8, "Sb": 24.3, "S": 31.1}}, "structure": {"cell": {"a": 6.945, "c": 7.915}, "sites": [["Cs", "2d", "1/3", "2/3", 0.4212], ["Sn", "1a", 0, 0, 0], ["Sb", "2d", "1/3", "2/3", 0.9563], ["S", "6g", 0.116, 0.3271, 0.7937]], "relaxed_in": "r²SCAN+rVV10", "starting_structure": "a calculated one, made by putting other elements into a structure from the Materials Project or the Crystallography Open Database and relaxing it with the learned potential PET-OMat"}, "ground_state": {"method": "r²SCAN+rVV10", "program": "our DFT code", "energy_above_hull_meV_per_atom": 0, "magnetic_order": "none"}, "run_times": {"this_property": ["Our DFT code, r²SCAN+rVV10 single point with Bader charges (11 atoms, 135 k-points): 39 s on 4 vCPUs (Intel Xeon)."]}}